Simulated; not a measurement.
{"material": "Sn(100) on Hf-ended SrHfO₃(101) (orthorhombic perovskite structure)", "family": "metal films on oxides and halides", "design": {"metal": "Sn(100)", "substrate": "SrHfO3(101):Hf"}, "interface": "Sn(100) on Hf-ended SrHfO₃(101) (orthorhombic perovskite structure)", "metal_structure": "β-tin", "model": "A clean film on a clean face, at 0 K. It is strained to a common cell with at least six of its atoms to a layer, and never to a smaller one or a multiple of that, even where the two lattices match, so it usually meets the face at many different sites. The work of adhesion is the work to part them, or twice the metal's surface energy if that is less. The contact angle follows from it by the Young–Dupré equation.", "method": "r²SCAN+rVV10 with PAW at 450 eV, in the DFT code. The learned potential PET-MAD searched for the face's reconstruction and the film's placing, and DFT relaxed the lowest that it found, with the ceramic's lower half held and the film's outer layers rigid. There is no dipole correction. Each material's crystal and surface energy, and an insulator's band edges, were calculated once beforehand, and aren't among this design's timed runs.", "check_against_measurements": {"summary": "The work of adhesion was compared with published wetting, mostly read at second hand (Harding 1970, Ogino 1973, Li 1992, Gladkikh 2015, and others). Nearly all is of liquid drops, whose works were divided by 0.78, the median ratio of the liquids' measured tensions to the calculated surface energies. On 46 pairs, changes were 0.73 J/m² off, against 0.84 for predicting none, but changes of substrate alone were no better than predicting none, and Fe, Co and Ni on silica came out about 1 J/m² too low. So the least change is supported only for a change of metal. A single contact angle, fitted to all pairs, does better, at 0.60. Pairs that reacted in the laboratory were left out, though some are allowed here, such as Ti on MgO. The angle was not scored, and the height and the barrier are unchecked. Three pairs that were found later, on Y₂O₃ and BaTiO₃, were missed by 0.4 to 0.6 J/m², and leave those figures nearly as they are. Only 16 of the listed crystals were compared, so the rest are unchecked, as are films of Sb, Bi and compounds.", "properties": {"work of adhesion": {"bar": "missed, with an error in a change of 0.73 J/m² where at most 0.45 was allowed, and 73% of signs right where 80% were needed", "least_change_taken_as_resolved": "0.8 J/m²"}}, "failed": {"a work of adhesion's change between two substrates": "an error in a change of 0.68 J/m², against a bar of 0.45 and 0.60 for predicting no change"}}, "known_limit": "The work to part is the strained film's, while the metal's surface energy is the unstrained one. The contact angle, the cap on the work of adhesion and any interface energy therefore mix the two, and may be biased where the strain changes the film's area by over 5%, as it does in this cell. The size of that bias wasn't calculated.", "warnings": ["This face's ending names its highest atoms, or an ionic crystal's highest cation, which needn't make up its whole outer plane.", "To fit the cell, the film is strained by over 7% in one direction, far more than a thick film would hold. The work to part is that strained film's, while the metal's surface energy, which sets the contact angle and caps the work of adhesion, is the unstrained one."], "work_of_adhesion_J_per_m2": 0.66, "work_to_part_J_per_m2": 0.66, "work_to_part_before_sides_relax_J_per_m2": 1.1, "work_to_part_by_PET_MAD_J_per_m2": 0.44, "contact_angle_degrees": 84, "metal_surface_energy_J_per_m2": 0.59, "ceramic_surface_energy_mean_of_both_faces_J_per_m2": 1.5, "first_layer_above_highest_ceramic_atom_angstrom": 2.58, "first_layer_to_nearest_ceramic_atom": {"Sn–O": {"least_angstrom": 2.18, "mean_angstrom": 3.23}, "Sn–Hf": {"least_angstrom": 3.23, "mean_angstrom": 3.54}, "Sn–Sr": {"least_angstrom": 4.7, "mean_angstrom": 5.31}}, "in_the_top_angstrom_of_a_cell_of_the_bare_face": "8 O and 4 Hf", "area_angstrom2": 66.4, "film_principal_strains": [-0.018, -0.087], "angle_as_laid_between_film_shortest_in_plane_bond_and_face_shortest_repeat_degrees": 30.9, "k_mesh": [3, 3, 1], "electron_barrier_with_HSE06_edges_eV": 2.28, "ceramic_HSE06_gap_on_its_mesh_eV": 5.88, "barrier_range_over_the_middle_atoms_eV": 0.24, "barrier_definition": "The bulk's HSE06 conduction edge, lined up on the electrostatic potential at the slab's middle atoms, less the slab's r²SCAN+rVV10 Fermi level. The range is the span of those atoms' line-ups. That span is between single sites of a thin, relaxed slab, and isn't the mean's error. In 173 test designs the innermost atoms alone moved the mean by at most about 0.25 eV.", "bulk_HSE06_and_r2SCAN_edges_seconds_on_16_CPUs": 79, "crystals": ["SrHfO₃ is indexed in Pnma, with a = 5.781 Å, b = 8.139 Å, c = 5.754 Å, as DFT relaxed it. It started from the Materials Project's entry mp-3378, which PET-MAD relaxed first."], "structure_relaxed_by_PET_MAD": {"cell_angstrom": [[0.0, -8.139, 0.0], [8.156, 0.0, 0.0], [0.0, 0.0, 33.686]], "elements": ["O", "O", "O", "O", "Hf", "Hf", "Hf", "Hf", "O", "O", "O", "O", "Sr", "Sr", "O", "O", "O", "O", "Sr", "Sr", "O", "O", "O", "O", "Hf", "Hf", "Hf", "Hf", "O", "O", "O", "O", "Sr", "Sr", "O", "O", "O", "O", "Sr", "Sr", "O", "O", "O", "O", "Hf", "Hf", "Hf", "Hf", "O", "O", "O", "O", "Sr", "Sr", "O", "O", "O", "O", "Sr", "Sr", "Sn", "Sn", "Sn", "Sn", "Sn", "Sn", "Sn", "Sn", "Sn", "Sn", "Sn", "Sn", "Sn", "Sn", "Sn", "Sn", "Sn", "Sn", "Sn", "Sn", "Sn", "Sn", "Sn", "Sn", "Sn", "Sn", "Sn", "Sn", "Sn", "Sn", "Sn", "Sn"], "positions_angstrom": [[2.13, -2.038, 16.261], [4.126, -4.136, 15.589], [4.131, -8.101, 15.594], [6.281, -6.107, 16.22], [2.09, 0.01, 15.643], [6.162, -8.172, 15.61], [6.16, -4.039, 15.639], [2.095, -4.081, 15.61], [6.143, -2.031, 15.22], [0.053, -0.061, 15.424], [0.052, -4.025, 15.426], [2.048, -6.099, 15.247], [4.112, -6.104, 13.768], [0.007, -6.101, 13.743], [2.191, -3.63, 13.687], [2.193, -0.421, 13.687], [6.059, -7.712, 13.69], [6.054, -4.486, 13.686], [0.098, -2.032, 13.69], [4.185, -2.028, 13.635], [6.356, -2.031, 12.031], [0.052, -4.363, 11.834], [0.05, -7.842, 11.833], [2.392, -6.1, 11.924], [6.184, -0.004, 11.603], [2.072, -0.01, 11.615], [2.072, -4.057, 11.602], [6.183, -4.065, 11.615], [1.786, -2.033, 11.34], [4.13, -0.27, 11.475], [4.128, -3.797, 11.469], [5.937, -6.104, 11.274], [8.139, -6.105, 9.743], [4.013, -6.105, 9.701], [6.409, -3.755, 9.592], [6.409, -0.316, 9.592], [1.866, -7.838, 9.585], [1.866, -4.372, 9.586], [4.247, -2.035, 9.549], [0.141, -2.035, 9.475], [2.399, -2.035, 7.832], [4.136, -4.447, 7.738], [4.136, -7.763, 7.739], [6.572, -6.105, 7.79], [2.1, -8.119, 7.498], [2.1, -4.092, 7.498], [6.171, -0.013, 7.513], [6.171, -4.058, 7.513], [5.749, -2.035, 7.35], [0.062, -0.373, 7.348], [0.062, -3.698, 7.348], [1.788, -6.105, 7.154], [4.154, -6.105, 5.717], [7.92, -6.105, 5.688], [2.281, -3.724, 5.5], [2.281, -0.348, 5.5], [6.045, -7.808, 5.519], [6.045, -4.402, 5.519], [0.37, -2.035, 5.574], [4.061, -2.036, 5.59], [7.967, -8.639, 19.29], [10.17, -6.73, 18.521], [14.254, -10.8, 18.523], [12.052, -12.713, 19.296], [10.396, -10.256, 18.433], [12.626, -8.371, 19.186], [8.541, -12.455, 19.21], [14.488, -6.182, 18.394], [9.438, -11.507, 21.916], [11.497, -9.49, 22.294], [7.417, -5.426, 22.288], [13.516, -7.439, 21.89], [7.662, -9.204, 22.39], [9.733, -7.186, 21.45], [13.811, -11.254, 21.456], [11.74, -13.28, 22.395], [8.52, -8.335, 25.252], [10.559, -6.3, 25.252], [14.637, -10.37, 25.252], [12.598, -12.404, 25.252], [11.068, -9.861, 25.252], [13.108, -7.826, 25.252], [9.029, -11.896, 25.252], [15.147, -5.791, 25.252], [9.539, -11.387, 28.186], [11.578, -9.352, 28.186], [7.5, -5.283, 28.186], [13.617, -7.317, 28.186], [8.01, -8.844, 28.186], [10.049, -6.809, 28.186], [14.127, -10.878, 28.186], [12.088, -12.913, 28.186]]}, "structure_relaxed_by_DFT": {"cell_angstrom": [[0.0, -8.139, 0.0], [8.156, 0.0, 0.0], [0.0, 0.0, 33.686]], "elements": ["O", "O", "O", "O", "Hf", "Hf", "Hf", "Hf", "O", "O", "O", "O", "Sr", "Sr", "O", "O", "O", "O", "Sr", "Sr", "O", "O", "O", "O", "Hf", "Hf", "Hf", "Hf", "O", "O", "O", "O", "Sr", "Sr", "O", "O", "O", "O", "Sr", "Sr", "O", "O", "O", "O", "Hf", "Hf", "Hf", "Hf", "O", "O", "O", "O", "Sr", "Sr", "O", "O", "O", "O", "Sr", "Sr", "Sn", "Sn", "Sn", "Sn", "Sn", "Sn", "Sn", "Sn", "Sn", "Sn", "Sn", "Sn", "Sn", "Sn", "Sn", "Sn", "Sn", "Sn", "Sn", "Sn", "Sn", "Sn", "Sn", "Sn", "Sn", "Sn", "Sn", "Sn", "Sn", "Sn", "Sn", "Sn"], "positions_angstrom": [[2.261, -2.01, 16.163], [4.127, -4.201, 15.696], [4.128, -8.003, 15.556], [6.424, -6.079, 16.098], [2.079, 0.033, 15.622], [6.148, -8.155, 15.607], [6.145, -4.016, 15.62], [2.079, -4.068, 15.616], [6.089, -2.012, 15.241], [0.052, -0.104, 15.436], [0.053, -3.944, 15.353], [1.994, -6.083, 15.268], [4.089, -6.088, 13.774], [-0.034, -6.087, 13.761], [2.252, -3.654, 13.676], [2.19, -0.389, 13.67], [6.052, -7.713, 13.67], [5.992, -4.441, 13.675], [0.104, -2.019, 13.67], [4.171, -2.001, 13.621], [6.359, -2.022, 12.014], [0.048, -4.35, 11.847], [0.048, -7.825, 11.82], [2.398, -6.095, 11.901], [6.181, 0.007, 11.606], [2.069, 0.001, 11.61], [2.075, -4.053, 11.609], [6.175, -4.056, 11.611], [1.781, -2.027, 11.345], [4.128, -0.264, 11.454], [4.126, -3.786, 11.428], [5.936, -6.094, 11.271], [8.139, -6.105, 9.743], [4.013, -6.105, 9.701], [6.409, -3.755, 9.592], [6.409, -0.316, 9.592], [1.866, -7.838, 9.585], [1.866, -4.372, 9.586], [4.247, -2.035, 9.549], [0.141, -2.035, 9.475], [2.399, -2.035, 7.832], [4.136, -4.447, 7.738], [4.136, -7.763, 7.739], [6.572, -6.105, 7.79], [2.1, -8.119, 7.498], [2.1, -4.092, 7.498], [6.171, -0.013, 7.513], [6.171, -4.058, 7.513], [5.749, -2.035, 7.35], [0.062, -0.373, 7.348], [0.062, -3.698, 7.348], [1.788, -6.105, 7.154], [4.154, -6.105, 5.717], [7.92, -6.105, 5.688], [2.281, -3.724, 5.5], [2.281, -0.348, 5.5], [6.045, -7.808, 5.519], [6.045, -4.402, 5.519], [0.37, -2.035, 5.574], [4.061, -2.036, 5.59], [8.404, -8.735, 19.31], [10.612, -6.875, 18.6], [14.701, -10.936, 18.588], [12.5, -12.81, 19.276], [10.834, -10.305, 18.301], [13.118, -8.456, 18.815], [9.041, -12.538, 18.81], [14.926, -6.243, 18.254], [9.869, -11.677, 21.561], [11.909, -9.613, 22.363], [7.824, -5.546, 22.372], [13.957, -7.596, 21.557], [8.06, -9.4, 22.341], [10.105, -7.356, 21.535], [14.182, -11.426, 21.524], [12.143, -13.462, 22.329], [8.619, -8.615, 25.234], [10.658, -6.58, 25.234], [14.737, -10.649, 25.234], [12.698, -12.684, 25.234], [11.168, -10.141, 25.234], [13.207, -8.106, 25.234], [9.129, -12.176, 25.234], [15.246, -6.071, 25.234], [9.639, -11.667, 28.168], [11.678, -9.632, 28.168], [7.6, -5.562, 28.168], [13.717, -7.597, 28.168], [8.11, -9.123, 28.168], [10.149, -7.088, 28.168], [14.227, -11.158, 28.168], [12.188, -13.193, 28.168]]}, "run_times": ["search of a film's placings with PET-MAD (92 atoms): 87 s on 16 vCPUs (AMD EPYC).", "r²SCAN+rVV10 relaxation of a slab, 5 runs (32 to 92 atoms): 88 to 378 s each on 16 vCPUs (AMD EPYC, Intel Xeon).", "r²SCAN+rVV10 levels of a slab (92 atoms): 73 s on 16 vCPUs (AMD EPYC)."]}